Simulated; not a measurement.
{"series": "Core levels after adsorption of water and the alcohols, ROH, on bare InP(110)", "what_changes": "the group R", "about": "These values are gathered from the members' own records, and the series may have further members that aren't given here. A pair of members is compared in the methods that have both. The methods disagree on it if two put it in opposite orders, each by more than any stated margin, and it's otherwise too close to tell if one is within that margin. Signs are counted likewise. A percentage is null where the mean size is within the margin. Agreement between methods doesn't show that they're right.", "quantities": [{"quantity": "O 1s binding energy from the clean face's vacuum level, in eV", "methods_and_checks": ["Plane-wave PAW DFT in VASP 6.6.1, as the difference of total energies with and without a core hole, corrected on a surface for the hole's periodic images. Each functional takes the same structure, which r²SCAN+rVV10 in our DFT code relaxed, mostly from a learned potential's proposal. Each element's binding energies are tied to one measured line, so the functionals' agreement on their size shows little, and it's their changes between members that test them. The runs have a frozen core, and on our test molecules r²SCAN's 2p shifts of Al, Si, P and S were on average 6 to 7% larger than all-electron PySCF's, by up to 0.6 eV, and some metals' were off by as large a share or more. A small shift whose initial- and final-state parts nearly cancel can be off by a larger one. A member with unlike atoms of an element gives the sort that its note names. Unless the quantity names an element, that atom can be of another element from one member to the next, as the one that binds comes first. Outside metals each face has its own zero, its vacuum level, so a change of binding energy between faces includes that of their potentials, and spectra wouldn't show it as it stands. Members can differ in their site and coverage, and their own records have the known errors."], "members": [{"member": "H2O", "note": "1s of O in H2O, bonded to 2 H, and to In of the surface; its sort is unchecked against measurements", "r²SCAN": 538.29, "HSE06": 538.27, "PBEsol": 538.13}, {"member": "MeOH", "note": "1s of O in MeOH, bonded to H and C, and to In of the surface; its sort is unchecked against measurements", "r²SCAN": 538.29, "HSE06": 538.28, "PBEsol": 538.24}, {"member": "EtOH", "note": "1s of O in EtOH, bonded to H and C, and to In of the surface; its sort is unchecked against measurements", "r²SCAN": 538.06, "HSE06": 538.04, "PBEsol": 538.02}, {"member": "iPrOH", "note": "1s of O in iPrOH, bonded to H and C, and to In of the surface; its sort is unchecked against measurements", "r²SCAN": 537.84, "HSE06": 537.82, "PBEsol": 537.81}], "agreement": {"margin": 0.1, "all methods": {"on_each_member's_sign": {"agree": 4, "disagree": 0}, "on_each_pair's_order": {"agree": 5, "disagree": 0, "too_close_to_tell": 1}}, "HSE06 against r²SCAN": {"on_each_member's_sign": {"agree": 4, "disagree": 0}, "on_each_pair's_order": {"agree": 5, "disagree": 0, "too_close_to_tell": 1}, "mean_difference": -0.0175, "mean_absolute_difference_as_percent_of_the_mean_size": 0.0, "mean_absolute_difference_in_changes_between_members_as_percent_of_their_mean_size": 1.9}, "PBEsol against r²SCAN": {"on_each_member's_sign": {"agree": 4, "disagree": 0}, "on_each_pair's_order": {"agree": 5, "disagree": 0, "too_close_to_tell": 1}, "mean_difference": -0.07, "mean_absolute_difference_as_percent_of_the_mean_size": 0.0, "mean_absolute_difference_in_changes_between_members_as_percent_of_their_mean_size": 25.3}}}, {"quantity": "shift of the named atom's line from the free molecule's, in eV", "methods_and_checks": ["Plane-wave PAW DFT in VASP 6.6.1, as the difference of total energies with and without a core hole, corrected on a surface for the hole's periodic images. Each functional takes the same structure, which r²SCAN+rVV10 in our DFT code relaxed, mostly from a learned potential's proposal. Each element's binding energies are tied to one measured line, so the functionals' agreement on their size shows little, and it's their changes between members that test them. The runs have a frozen core, and on our test molecules r²SCAN's 2p shifts of Al, Si, P and S were on average 6 to 7% larger than all-electron PySCF's, by up to 0.6 eV, and some metals' were off by as large a share or more. A small shift whose initial- and final-state parts nearly cancel can be off by a larger one. A member with unlike atoms of an element gives the sort that its note names. Unless the quantity names an element, that atom can be of another element from one member to the next, as the one that binds comes first. Outside metals each face has its own zero, its vacuum level, so a change of binding energy between faces includes that of their potentials, and spectra wouldn't show it as it stands. Members can differ in their site and coverage, and their own records have the known errors."], "members": [{"member": "H2O", "note": "1s of O in H2O, bonded to 2 H, and to In of the surface; counted from free H2O's O bonded to 2 H; its sort is unchecked against measurements", "r²SCAN": -1.61, "HSE06": -1.63, "PBEsol": -1.77}, {"member": "MeOH", "note": "1s of O in MeOH, bonded to H and C, and to In of the surface; counted from free MeOH's O bonded to H and C; its sort is unchecked against measurements", "r²SCAN": -0.81, "HSE06": -0.82, "PBEsol": -0.94}, {"member": "EtOH", "note": "1s of O in EtOH, bonded to H and C, and to In of the surface; counted from free EtOH's O bonded to H and C; its sort is unchecked against measurements", "r²SCAN": -0.7, "HSE06": -0.72, "PBEsol": -0.81}, {"member": "iPrOH", "note": "1s of O in iPrOH, bonded to H and C, and to In of the surface; counted from free iPrOH's O bonded to H and C; its sort is unchecked against measurements", "r²SCAN": -0.66, "HSE06": -0.67, "PBEsol": -0.76}], "agreement": {"margin": 0.1, "all methods": {"on_each_member's_sign": {"agree": 4, "disagree": 0}, "on_each_pair's_order": {"agree": 4, "disagree": 0, "too_close_to_tell": 2}}, "HSE06 against r²SCAN": {"on_each_member's_sign": {"agree": 4, "disagree": 0}, "on_each_pair's_order": {"agree": 4, "disagree": 0, "too_close_to_tell": 2}, "mean_difference": -0.015, "mean_absolute_difference_as_percent_of_the_mean_size": 1.6, "mean_absolute_difference_in_changes_between_members_as_percent_of_their_mean_size": 1.4}, "PBEsol against r²SCAN": {"on_each_member's_sign": {"agree": 4, "disagree": 0}, "on_each_pair's_order": {"agree": 5, "disagree": 0, "too_close_to_tell": 1}, "mean_difference": -0.125, "mean_absolute_difference_as_percent_of_the_mean_size": 13.2, "mean_absolute_difference_in_changes_between_members_as_percent_of_their_mean_size": 6.8}}}, {"quantity": "shift from the substrate's own line, of a surface atom that the species has changed, in eV", "methods_and_checks": ["Plane-wave PAW DFT in VASP 6.6.1, as the difference of total energies with and without a core hole, corrected on a surface for the hole's periodic images. Each functional takes the same structure, which r²SCAN+rVV10 in our DFT code relaxed, mostly from a learned potential's proposal. Each element's binding energies are tied to one measured line, so the functionals' agreement on their size shows little, and it's their changes between members that test them. The runs have a frozen core, and on our test molecules r²SCAN's 2p shifts of Al, Si, P and S were on average 6 to 7% larger than all-electron PySCF's, by up to 0.6 eV, and some metals' were off by as large a share or more. A small shift whose initial- and final-state parts nearly cancel can be off by a larger one. A member with unlike atoms of an element gives the sort that its note names. Unless the quantity names an element, that atom can be of another element from one member to the next, as the one that binds comes first. Outside metals each face has its own zero, its vacuum level, so a change of binding energy between faces includes that of their potentials, and spectra wouldn't show it as it stands. Members can differ in their site and coverage, and their own records have the known errors."], "members": [{"member": "H2O", "note": "3d5/2 of surface In bonded to 3 P, and to O of the species; its sort is unchecked against measurements", "r²SCAN": 0.14, "HSE06": 0.15, "PBEsol": 0.13}, {"member": "MeOH", "note": "3d5/2 of surface In bonded to 3 P, and to O of the species; its sort is unchecked against measurements", "r²SCAN": 0.12, "HSE06": 0.13, "PBEsol": 0.11}, {"member": "EtOH", "note": "3d5/2 of surface In bonded to 3 P, and to O of the species; its sort is unchecked against measurements", "r²SCAN": 0.11, "HSE06": 0.11, "PBEsol": 0.09}, {"member": "iPrOH", "note": "3d5/2 of surface In bonded to 3 P, and to O of the species; its sort is unchecked against measurements", "r²SCAN": 0.13, "HSE06": 0.13, "PBEsol": 0.11}], "agreement": {"margin": 0.1, "all methods": {"on_each_member's_sign": {"agree": 3, "disagree": 0, "too_close_to_tell": 1}, "on_each_pair's_order": {"agree": 0, "disagree": 0, "too_close_to_tell": 6}}, "HSE06 against r²SCAN": {"on_each_member's_sign": {"agree": 4, "disagree": 0}, "on_each_pair's_order": {"agree": 0, "disagree": 0, "too_close_to_tell": 6}, "mean_difference": 0.005, "mean_absolute_difference_as_percent_of_the_mean_size": 4.0, "mean_absolute_difference_in_changes_between_members_as_percent_of_their_mean_size": null}, "PBEsol against r²SCAN": {"on_each_member's_sign": {"agree": 3, "disagree": 0, "too_close_to_tell": 1}, "on_each_pair's_order": {"agree": 0, "disagree": 0, "too_close_to_tell": 6}, "mean_difference": -0.015, "mean_absolute_difference_as_percent_of_the_mean_size": 12.0, "mean_absolute_difference_in_changes_between_members_as_percent_of_their_mean_size": null}}}, {"quantity": "C 1s binding energy from the clean face's vacuum level, in eV", "methods_and_checks": ["Plane-wave PAW DFT in VASP 6.6.1, as the difference of total energies with and without a core hole, corrected on a surface for the hole's periodic images. Each functional takes the same structure, which r²SCAN+rVV10 in our DFT code relaxed, mostly from a learned potential's proposal. Each element's binding energies are tied to one measured line, so the functionals' agreement on their size shows little, and it's their changes between members that test them. The runs have a frozen core, and on our test molecules r²SCAN's 2p shifts of Al, Si, P and S were on average 6 to 7% larger than all-electron PySCF's, by up to 0.6 eV, and some metals' were off by as large a share or more. A small shift whose initial- and final-state parts nearly cancel can be off by a larger one. A member with unlike atoms of an element gives the sort that its note names. Unless the quantity names an element, that atom can be of another element from one member to the next, as the one that binds comes first. Outside metals each face has its own zero, its vacuum level, so a change of binding energy between faces includes that of their potentials, and spectra wouldn't show it as it stands. Members can differ in their site and coverage, and their own records have the known errors."], "members": [{"member": "MeOH", "note": "1s of C in MeOH, bonded to 3 H and O; its sort is unchecked against measurements", "r²SCAN": 291.68, "HSE06": 291.7, "PBEsol": 291.54}, {"member": "EtOH", "note": "1s of C in EtOH, bonded to 2 H, O and C; its sort is unchecked against measurements", "r²SCAN": 291.79, "HSE06": 291.82, "PBEsol": 291.7}, {"member": "iPrOH", "note": "1s of C in iPrOH, bonded to H, O and 2 C; its sort is unchecked against measurements", "r²SCAN": 291.83, "HSE06": 291.88, "PBEsol": 291.79}], "agreement": {"margin": 0.1, "all methods": {"on_each_member's_sign": {"agree": 3, "disagree": 0}, "on_each_pair's_order": {"agree": 2, "disagree": 0, "too_close_to_tell": 1}}, "HSE06 against r²SCAN": {"on_each_member's_sign": {"agree": 3, "disagree": 0}, "on_each_pair's_order": {"agree": 2, "disagree": 0, "too_close_to_tell": 1}, "mean_difference": 0.0333, "mean_absolute_difference_as_percent_of_the_mean_size": 0.0, "mean_absolute_difference_in_changes_between_members_as_percent_of_their_mean_size": null}, "PBEsol against r²SCAN": {"on_each_member's_sign": {"agree": 3, "disagree": 0}, "on_each_pair's_order": {"agree": 2, "disagree": 0, "too_close_to_tell": 1}, "mean_difference": -0.09, "mean_absolute_difference_as_percent_of_the_mean_size": 0.0, "mean_absolute_difference_in_changes_between_members_as_percent_of_their_mean_size": null}}}]}